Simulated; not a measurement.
{"formula": "BaPt2P3", "space_group": "P2_1/c", "property": "lattice thermal conductivity", "of": {"temperature_K": 300}, "method": {"name": "the phonons' Boltzmann equation with three-phonon, four-phonon and isotope scattering, and wave-like tunnelling between branches, on forces from r²SCAN", "program": "The DFT code, phono3py 4.13 and FourPhonon 1.3, with our own scripts for the force constants", "known_error": "In our test of r²SCAN near 300 K on 44 crystals that are bonded in three dimensions, it lay typically 13% above single crystals' measured values and 50% above polycrystals', and one in ten was off by a factor of 2."}, "notes": ["The crystal is taken as perfectly ordered, and any mixing of its elements on one kind of site, as in a solid solution, would usually lower the conductivity, and greatly if their masses differ widely.", "The conductivity is a mean over directions, for the perfect lattice as it is at 0 K, whether or not that survives to this temperature.", "The force constants were fitted to the forces in 70 randomly displaced supercells, with Born charges found by perturbation theory with r²SCAN.", "The strongest bonds set the cubic forces' share, which says little of a loosely held atom.", "The carriers' medians are weighted by the heat that each mode carries, and that of the free path needn't be the product of the other two. These medians follow whichever modes still carry the heat, so more scattering can raise them.", "Branches are counted from the lowest at each wavevector.", "The phonons' mesh has 225 wavevectors, and a listed mode's share of the heat is that of all its equivalent wavevectors together. The modes nearest Γ also stand for the longer waves that the mesh misses, so their shares, and those of the lowest frequencies, depend on the mesh.", "Tunnelling between branches is in the conductivity, and is left out of the shares of the heat and of the medians.", "An element's sites are numbered in the order in which the structure lists them.", "Wavevectors q are in the reciprocal axes of the conventional cell.", "The values leave out spin–orbit coupling."], "caution": "The crystal's structure or ground state is in some doubt; see the notes after the results.", "structure": {"cell": {"a": 8.365, "b": 5.802, "c": 11.7, "beta": 106.78}, "sites": [["Ba", "4e", 0.2403, 0.0861, 0.3521], ["Pt", "2a", 0, 0, 0], ["Pt", "2b", 0.5, 0, 0], ["Pt", "4e", 0.3384, 0.5161, 0.1613], ["P", "4e", 0.0693, 0.1207, 0.5699], ["P", "4e", 0.2757, 0.6158, 0.5829], ["P", "4e", 0.4551, 0.1522, 0.1746]], "relaxed_in": "r²SCAN", "starting_structure": "a calculated one from the Materials Project"}, "values": {"conductivity_W_per_m_K": 2.6, "conductivity_by_axis_W_per_m_K": {"a": 2.8, "b": 2.6, "c": 2.1}, "principal_conductivities_W_per_m_K": [1.9, 2.6, 3.3], "isotopically_pure_conductivity_W_per_m_K": 2.6, "conductivity_in_100_nm_grains_W_per_m_K": 1.8, "conductivity_by_axis_within_one_100_nm_grain_W_per_m_K": {"a": 1.8, "b": 2.1, "c": 1.2}, "frequency_below_which_heat_is_carried_in_100_nm_grains_cm-1": {"50%": 81, "90%": 158}, "percent_of_heat_by_the_lowest_three_branches_in_100_nm_grains": 28, "lattice_thermal_diffusivity_mm2_per_s": 1.6, "isochoric_heat_capacity_MJ_per_m3_K": 1.62, "heat_carriers": {"median_free_path_nm": 17, "median_speed_km_per_s": 1.8, "median_lifetime_ps": 10, "percent_of_heat_capacity_that_carries_half_the_heat": 1.1}, "frequency_below_which_heat_is_carried_cm-1": {"50%": 42, "90%": 143}, "percent_of_heat_by_frequency_cm-1": {"0 to 50": 53, "50 to 100": 19, "100 to 150": 19, "150 to 200": 2, "200 to 250": 0, "250 to 300": 1, "over 300": 5}, "percent_of_heat_by_branch": {"1": 23, "2": 18, "3": 7, "4": 0, "5": 1, "6": 2, "7 to 72": 49}, "modes_that_carry_the_most_heat": [{"branch": 3, "at": "q = (0, 0, 1/5)", "equivalent_wavevectors": 2, "frequency_cm-1": 22, "speed_km_per_s": 4.0, "lifetime_ps": 85, "percent_of_heat": 5.5}, {"branch": 2, "at": "q = (1/5, 0, −1/5)", "equivalent_wavevectors": 2, "frequency_cm-1": 23, "speed_km_per_s": 3.5, "lifetime_ps": 65, "percent_of_heat": 4.5}, {"branch": 1, "at": "q = (1/5, 0, −1/5)", "equivalent_wavevectors": 2, "frequency_cm-1": 13, "speed_km_per_s": 2.4, "lifetime_ps": 120, "percent_of_heat": 4.0}, {"branch": 1, "at": "q = (0, 1/9, 1/5)", "equivalent_wavevectors": 4, "frequency_cm-1": 20, "speed_km_per_s": 3.4, "lifetime_ps": 43, "percent_of_heat": 4.0}, {"branch": 2, "at": "q = (0, 1/9, 1/5)", "equivalent_wavevectors": 4, "frequency_cm-1": 23, "speed_km_per_s": 2.5, "lifetime_ps": 70, "percent_of_heat": 3.6}, {"branch": 2, "at": "q = (0, 0, 1/5)", "equivalent_wavevectors": 2, "frequency_cm-1": 18, "speed_km_per_s": 2.9, "lifetime_ps": 82, "percent_of_heat": 2.9}, {"branch": 1, "at": "q = (1/5, 0, 0)", "equivalent_wavevectors": 2, "frequency_cm-1": 17, "speed_km_per_s": 3.0, "lifetime_ps": 48, "percent_of_heat": 2.5}, {"branch": 2, "at": "q = (0, 1/9, 0)", "equivalent_wavevectors": 2, "frequency_cm-1": 19, "speed_km_per_s": 2.9, "lifetime_ps": 64, "percent_of_heat": 2.4}], "heat_capacity_weighted_anharmonic_linewidth_percent_of_frequency": 1.5, "cubic_forces_at_classical_thermal_displacements_percent_of_harmonic": 16, "four_phonon_percent_of_heat_carrying_phonons_scattering": 9, "tunnelling_percent_of_conductivity": 6}, "ground_state": {"method": "r²SCAN", "program": "dft", "energy_above_hull_meV_per_atom": 0, "magnetic_order": "none"}, "notes_on_the_results": {"notes": ["The direction of the lowest principal value lies 21° from c.", "The conductivity would be 13% higher without four-phonon scattering, and unchanged in the relaxation-time approximation.", "Our own correction for the longest sound waves, which phono3py's mesh samples poorly, gives 14% of the conductivity.", "The grains' walls are taken to scatter every phonon. The conductivity in grains includes 0.17 W/(m K) of tunnelling, which was calculated again with the walls' scattering added to the modes' widths. The values by axis within one grain include tunnelling.", "Tunnelling isn't calculated again for the mean values without four-phonon scattering and with one isotope of each element, but is held at 0.16 W/(m K).", "By the fitted force constants, the lowest optical mode at Γ is 33 cm⁻¹, with 63% of its kinetic energy on Ba and 34% on Pt (24% on Pt2); and the lowest mode of the waves that double the cell, at q = (1/2, 0, 0), is 28 cm⁻¹, with 66% of its kinetic energy on Ba and 28% on Pt (15% on Pt2 and 13% on Pt3). Under 40 cm⁻¹ the fit can be off by tens of cm⁻¹, and can hide a weak instability. A mode can be low because its atoms are heavy, so these shares needn't show which atom is held most loosely.", "A separate calculation of its harmonic spectrum, by frozen waves, found no imaginary mode at its own wavevectors.", "The remaining notes are on the crystal's structure and ground state.", "In r²SCAN, a gap as narrow as this crystal's is often half the real one, or less."]}, "run_times": {"this_property": ["Drawing of randomly displaced supercells: 3 s on 4 vCPUs (AMD EPYC).", "r²SCAN single point, 74 runs: from 29 s (72 atoms, 12 k-points) to 2.3 min (120 atoms, 18 k-points) on 16 vCPUs (AMD EPYC), summing to 81 min.", "r²SCAN DFPT permittivity and Born charges with their ground state (24 atoms, 80 k-points, further k-points of its own for the field's response): 6.3 min on 16 vCPUs (AMD EPYC).", "phono3py and FourPhonon, phonon Boltzmann transport with three-phonon scattering and randomly sampled four-phonon processes, after a fit of force constants to given forces (24 atoms, 225 three-phonon q-points): 6.2 min on 16 vCPUs (AMD EPYC).", "Together these used 25 vCPU-hours."]}}